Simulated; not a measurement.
{"formula": "Ra2TeF2", "space_group": "I4/mmm", "property": "refractive index and optical absorption", "method": {"name": "r²SCAN+rVV10 by independent particles, moved to HSE06's gap, without excitons, local fields, phonons or spin–orbit coupling", "program": "dft", "known_error": "In our tests on 54 crystals with direct gaps over 1.2 eV, it missed the refractive index measured below the gap by 3% on average, while Abbe numbers were about a quarter too high, and absorption near the edge was often only half the measured."}, "notes": ["If p, d or f levels of Te form a band edge, spin–orbit coupling mixes them, which can shrink the spread between polarisations.", "The onsets share the error of HSE06's gap. In our tests on 150 semiconductors to which it gave 1 to 4 eV, HSE06 missed the measured gap by 0.3 eV on average, and was up to about 1 eV too narrow in ionic ones.", "Coordinates of k are in the reciprocal axes of the conventional cell.", "The remaining notes are on the crystal's structure and ground state.", "Nearly all the compounds of Ra from which the hull is built are copies of like elements' compounds, so a missing competing phase is likelier than usual.", "The gap in r²SCAN+rVV10 is typically 20 to 30% too narrow, by our tests.", "With spin–orbit coupling a gap in r²SCAN+rVV10 is usually too narrow, so it needn't be nearer the real one than the gap without."], "caution": "Some of these results are doubtful; see the notes after them.", "values": {"refractive_index_at_long_wavelengths": 2.06, "electronic_permittivity": 4.25, "refractive_index_at_589_nm": 2.15, "refractive_index_at_589_nm_by_polarisation": {"across c": 2.18, "along c": 2.09}, "birefringence_at_long_wavelengths": 0.066, "birefringence_at_589_nm": 0.093, "abbe_number": 15, "onset_of_direct_absorption_at_1_per_μm_eV": 3.47, "onset_above_band_gap_eV": 0.08, "onset_of_direct_absorption_at_10_per_μm_eV": 3.97, "direct_absorption_at_589_nm_per_μm": 0, "efficiency_of_an_ideal_solar_cell_0.5_μm_thick_by_direct_absorption_percent": 1.4}, "structure": {"cell": {"a": 4.48, "c": 14.264}, "sites": [["Ra", "4e", 0, 0, 0.3581], ["Te", "2a", 0, 0, 0], ["F", "4d", 0, 0.5, 0.25]], "relaxed_in": "r²SCAN+rVV10", "starting_structure": "a guess, made by putting other elements into another crystal's structure, with its cell estimated from like compounds, by learned potentials and a fit to DFT's volumes"}, "ground_state": {"method": "r²SCAN+rVV10", "program": "dft", "energy_above_hull_meV_per_atom": 0, "magnetic_order": "none"}, "notes_on_the_results": {"notes": ["Every transition is moved up by 0.50 eV, which makes the least direct gap 3.39 eV, as in HSE06. That is also its band gap.", "The transition across r²SCAN+rVV10's least direct gap, at the zone-boundary point k = (0, 0, 1), is allowed: its Kane energy 2|p|²/m is 1.00 eV, as a mean over polarisations (1.5 across c and 0.00 along c). That is summed over the 2 transitions within about 0.03 eV of the lowest.", "Some polarisation reaches 1 per μm at 3.44 eV, and at 4.34 eV all of them do, a spread of 0.90 eV. By axis, it is first reached at 3.44 eV across c and 4.34 eV along c.", "Up to 10 eV, the mean ε₂, smoothed by 0.1 eV, has peaks of 6.2 at 5.2 eV and 8.4 at 6.1 eV.", "Spin–orbit coupling, which is left out, narrows the least direct gap by 0.33 eV, and may move the onsets by as much. A solar cell's efficiency could be far from this one."]}, "run_times": {"this_property": ["HSE06 single point with band energies (5 atoms, 75 k-points, bands at 2 k-points): 20 s on 16 vCPUs (Intel Xeon).", "r²SCAN+rVV10 single point with independent-particle optics, 2 runs (5 atoms, 147 k-points): 39 s (1 k-point for the optics, 22 empty bands) and 2.6 min (36 empty bands, k·p interpolation between the k-points) on 4 vCPUs (Intel Xeon).", "Together these used 18 vCPU-minutes."]}}